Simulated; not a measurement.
{"formula": "KZn(BH4)3", "space_group": "R3", "property": "second-order optical susceptibility", "method": {"name": "r²SCAN perturbation theory to third order, for the electrons at low frequency with the ions held", "program": "The DFT code, with our own scripts for the figures over directions", "known_error": "In our tests on 17 crystals with gaps over 1.5 eV in r²SCAN, a main entry was typically 15% from the one measured with infrared light and at worst 3 times it, in NaNO₂, and small entries were far rougher."}, "notes": ["The response has local fields but no excitons, and keeps r²SCAN's own gap, which is about 6.6 eV on its k-mesh, though a mesh can miss the band edges.", "d is half of χ⁽²⁾, in Voigt's notation with x along a and z along c. Symmetry, and Kleinman's at low frequency, gives the entries that aren't listed, and all change sign in the inverted crystal.", "A powder's d is Kurtz and Perry's root mean square over orientations, which ignores phase matching. The largest d is a size, without its sign.", "Miller's ratio is the powder's d over the cube of the mean linear susceptibility.", "The groups that contain hydrogen are held in one orientation here. In a real crystal such groups often turn or are disordered, which can average their share of the effect away.", "The remaining notes are on the crystal's structure and ground state.", "The gap in r²SCAN is typically 20 to 30% too narrow, by our tests."], "caution": "The crystal's structure or ground state is in some doubt; see the notes after the results.", "values": {"powder_d_pm_per_V": 0.49, "largest_d_with_pump_and_harmonic_polarised_alike_pm_per_V": 0.7, "light_polarised_for_that_d": "at θ = 87° from z and φ = 55° from x", "d_pm_per_V": {"d11": 0.68, "d22": 0.17, "d33": -0.12, "d31": -0.04}, "refractive_indices_for_light_polarised": {"across c": 1.528, "along c": 1.446}, "miller_ratio_pm_per_V": 0.247}, "structure": {"cell": {"a": 7.549, "c": 11.835}, "sites": [["K", "3a", 0, 0, -0.0112], ["Zn", "3a", 0, 0, 0.4935], ["B", "9b", 0.0306, 0.3882, 0.1545], ["H", "9b", 0.047, 0.2242, 0.576], ["H", "9b", 0.1171, 0.4401, 0.8441], ["H", "9b", 0.1519, 0.4469, 0.0731], ["H", "9b", 0.1882, 0.4432, 0.4609]], "relaxed_in": "r²SCAN", "starting_structure": "a measured one from the Crystallography Open Database"}, "ground_state": {"method": "r²SCAN", "program": "dft", "energy_above_hull_meV_per_atom": 16, "magnetic_order": "none"}, "notes_on_the_results": {"notes": ["The remaining notes are on the crystal's structure and ground state.", "Its volume ends 6% larger and its cell's c ends 8% longer than in the measured structure from which it began, which is beyond the usual error."]}, "run_times": {"this_property": ["r²SCAN DFPT Raman tensors and χ⁽²⁾ with their ground state (17 atoms, 3×3×3 k-mesh, 4×4×4 k-mesh for the density and further k-points of its own for the field's response): 19 s on 16 vCPUs (AMD EPYC)."]}}